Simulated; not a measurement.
{"property": "hyperfine couplings of a paramagnetic defect, as ESR and ENDOR would see them", "host": "rutile SnO₂", "formula": "SnO2", "defect": "N on a site of O next to N on a site of O", "symbol": "N_O–N_O", "charge": -1, "spin_S": "1/2", "method": "Every coupling is calculated by DFT, and not measured, in the plane-wave PAW program VASP 6.6.1 (a patched build), with the tensors as in Szász, Hornos, Marsman and Gali (Phys. Rev. B 88, 075202). Each is under its method's name: the screened hybrid HSE06; DD-PBE0, an unscreened hybrid with a share of 1/ε∞ = 0.243 of exact exchange (with ε∞ from r²SCAN in our DFT code); the meta-GGA r²SCAN; or the GGA PBEsol. With less exact exchange a trapped carrier tends to spread further. The cell has 120 sites, on r²SCAN's lattice from our DFT code, with one mean-value k-point, a cutoff of 400 eV and the PAW files N, O and Sn_d_GW. The starting structure and the spin came from an earlier search over sites, shapes and spins, in r²SCAN and HSE06 in our DFT code. HSE06 relaxed it at that spin, aiming at forces under 0.05 eV/Å. Each method was then made self-consistent at that one structure and spin, from HSE06's orbitals. To show the one k-point's error, which is probably smaller in the hybrids, PBEsol was also run on a 2×2×2 Monkhorst–Pack mesh. The contact term includes VASP's perturbative term for the core's polarisation at N and O, which VASP finds with a GGA's potential in every method. It leaves out the frozen core's polarisation at Sn. The calculation is scalar-relativistic, with no spin–orbit coupling, and so has no g shift and no orbital term. It has no vibrations either. Nuclear spins, moments and abundances are from EasySpin's table, after Stone (IAEA INDC(NDS)-0658 and 0650).", "lab_check": "For nuclei other than transition-metal guests' own, the method passed its check against 73 measured couplings of 45 centres: HSE06's median error in a coupling's size was 7%, with 65 within 30%. DD-PBE0's was 7%, r²SCAN's 10% and PBEsol's 19%. HSE06's median error in 16 measured quadrupole couplings' sizes was 8%, and 58 of 71 centres had the point group of their source's model. Signs weren't checked, and many of the measured values were read from abstracts or from others' tables. Another 8 measured centres have no finished calculation.", "known_error": "In tests in HSE06 on a few centres, the largest coupling of the atom with the most spin changed by up to 7% in a cell twice as large (5 centres, in SiC, AlN, Si₃N₄ and HfO₂), by up to 3% with a higher cutoff and finer grids (9 centres), and by under 1% when relaxed further (10). In the first two of those tests, weaker couplings changed by up to 11% and 6%. All of those were at the Γ point. For five more centres in smaller cells of InGaZnO₄, In₂O₃ and ZnO, three of them at a mean-value point, the higher cutoff and finer grids changed none by over 4%. In narrower gaps the spin reaches further, and the errors are larger: for Se⁺ in Si, in PBEsol, 512 sites on a mesh changed the nearest Si's coupling by about 20%, and a weaker one by over a factor of two. Each PAW file was tested on a few small radicals or free ions, against all-electron X2C in PySCF in the same functional, with the coupling's operator by our own code. Each isotope below has VASP's error in a for the worst test with s-like spin, and for the worst with pure p or d spin, whose a comes from polarisation alone, where there was such a test. Those errors are percentages of the all-electron HSE06 value, and a positive one lies on the side away from zero. With p or d spin, much of r²SCAN's and PBEsol's difference from HSE06 in a is this error in the core's treatment, so b and the atoms' spins compare the functionals more fairly. The field gradients weren't tested in that way. Quadrupole couplings of B, Zn, Ga, Ge and In may be somewhat off. Searching 61 defects again, with three times the random moves, found a lower state at 7 of their 183 stable charges (4%).", "definitions": "Couplings are for H = S·A·I, with the state's whole spin S, and include the sign of the isotope's magnetic moment. The isotropic part a is the contact term. The axial part b is half of the dipolar principal value of largest size, so an axial tensor has a + 2b along its axis and a − b across it. At g = 2, 28.0 MHz splits a line by 1 mT. Vzz is the electric field gradient's principal value of largest size, and η is |Vxx − Vyy|/|Vzz|. In the methods other than HSE06, b and Vzz are from the principal values whose axes lie nearest to HSE06's. An atom's spin is the net spin, in electrons, of all the space that is nearer to it than to any other atom, so a vacancy's is shared among its neighbours. The parts by angular momentum are those within its PAW sphere, which misses much of a diffuse orbital and can take in some of a neighbour's. Places are in Å from the defect's middle. They and the axes are in the Cartesian frame of the primitive cell below. A small v is a vacancy.", "structure_in_HSE06": {"in_words": "One N lies on a 3-fold site of O, with 3 Sn at 2.10 to 2.11 Å and 1 O at 2.66 Å. One N lies on a 3-fold site of O, with 3 Sn at 2.01 to 2.02 Å. Those two atoms are 3.32 Å apart.", "atoms_as_element_x_y_z_spin": ["N -0.89 1.40 0.00 0.92", "N 0.89 -1.40 0.00 0.05", "Sn 2.37 -0.05 0.00 0.00", "Sn 0.05 -2.36 -1.57 0.00", "Sn 0.05 -2.36 1.57 0.00", "Sn -2.38 -0.07 0.00 0.00", "Sn 0.05 2.38 1.62 -0.01", "Sn 0.05 2.38 -1.62 -0.01", "O 0.96 3.33 0.00 0.00", "O -0.93 -3.35 0.00 0.00"]}, "spin_on_all_atoms_by_element": {"HSE06": {"N": 0.96, "O": 0.05, "Sn": -0.02}, "DD-PBE0": {"N": 0.96, "O": 0.06, "Sn": -0.02}, "r²SCAN": {"N": 0.96, "O": 0.06, "Sn": -0.02}, "PBEsol": {"N": 0.93, "O": 0.08, "Sn": -0.01}, "PBEsol on the mesh": {"N": 0.93, "O": 0.09, "Sn": -0.01}}, "isotopes": {"¹⁴N": {"I": "1", "γ/2π_MHz/T": 3.078, "Q_barn": 0.02044, "natural_abundance_percent": 99.632, "tests_on_radicals": {"with s-like spin": {"all_electron_a_in_HSE06_MHz": 127, "VASP's_error_percent": {"HSE06": 2, "r²SCAN": 13, "PBEsol": 5}}, "with pure p spin": {"all_electron_a_in_HSE06_MHz": 26.2, "VASP's_error_percent": {"HSE06": 6, "r²SCAN": 67, "PBEsol": 22}}, "VASP's_error_in_b_in_HSE06_percent": 3}}, "¹¹⁹Sn": {"I": "1/2", "γ/2π_MHz/T": -15.966, "natural_abundance_percent": 8.59, "tests_on_radicals": {"with s-like spin": {"all_electron_a_in_HSE06_MHz": -4108, "VASP's_error_percent": {"HSE06": -2, "r²SCAN": -3, "PBEsol": 4}}, "with pure p spin": {"all_electron_a_in_HSE06_MHz": -1134, "VASP's_error_percent": {"HSE06": -9, "r²SCAN": -22, "PBEsol": 8}}, "VASP's_error_in_b_in_HSE06_percent": 0}}, "¹⁷O": {"I": "5/2", "γ/2π_MHz/T": -5.774, "Q_barn": -0.0256, "natural_abundance_percent": 0.038, "tests_on_radicals": {"with s-like spin": {"all_electron_a_in_HSE06_MHz": -275, "VASP's_error_percent": {"HSE06": 3, "r²SCAN": 15, "PBEsol": 6}}, "with pure p spin": {"all_electron_a_in_HSE06_MHz": -58.8, "VASP's_error_percent": {"HSE06": 5, "r²SCAN": 69, "PBEsol": 19}}, "VASP's_error_in_b_in_HSE06_percent": 2}}}, "about_the_shells": "No symmetry was imposed on the runs. The approximate point group has those of the crystal's operations that keep the nearby atoms within 0.07 Å (0.2 Å in a flexible network, if its bonds match), and the main spins and their couplings within 15%, in HSE06 or on a mesh if one was run. Spins and tensors are averaged over it, since the supercell and its k-point often have less symmetry than the defect. Where they split like nuclei by more than that, the group found is too low. A shell is the nuclei of one element that lie about as far from the defect's middle and whose principal values match within about 5% of the largest, by symmetry or by chance. Its values are their mean, and its place, neighbours and axis are those of one of them. Only the defect's own atoms, those with the most spin and the most strongly coupled are given, and none that lies nearly as close to the defect's image in the next cell. The values are for one frozen structure, whose spin can be gathered on fewer atoms than ESR finds. A real centre that hops or tunnels between like distortions shows their average, and one on another of the host's sites may differ.", "approximate_point_group": "Cs", "shells": [{"nucleus": "¹⁴N", "count": 1, "role": "the defect's own and the one with the most spin in HSE06", "place_Å": "-0.89 1.40 0.00", "neighbours": "3 Sn at 2.10 to 2.11 Å", "spin_on_each_atom": {"HSE06": 0.917, "DD-PBE0": 0.916, "r²SCAN": 0.872, "PBEsol": 0.733, "PBEsol on the mesh": 0.734}, "spin_in_its_sphere_in_HSE06": {"s": 0.022, "p": 0.578}, "isotropic_a_MHz": {"HSE06": 31.2, "DD-PBE0": 30.8, "r²SCAN": 56.4, "PBEsol": 20.3, "PBEsol on the mesh": 20.1}, "core's_part_of_a_in_HSE06_MHz": -42.2, "axial_b_MHz": {"HSE06": 40.7, "DD-PBE0": 40.7, "r²SCAN": 39.5, "PBEsol": 32.3, "PBEsol on the mesh": 32.4}, "principal_values_in_HSE06_MHz": [113, -9.78, -9.27], "axis_of_b_in_HSE06": "-0.70 0.71 0.00", "quadrupole_coupling_eQVzz/h_MHz": {"HSE06": 4.09, "DD-PBE0": 4.09, "r²SCAN": 3.75, "PBEsol": 2.41, "PBEsol on the mesh": 2.46}, "η_in_HSE06": 0.09}, {"nucleus": "¹⁴N", "count": 1, "role": "the defect's own", "place_Å": "0.89 -1.40 0.00", "from_the_nearest_atom_with_the_most_spin_Å": 3.32, "neighbours": "3 Sn at 2.01 to 2.02 Å", "spin_on_each_atom": {"HSE06": 0.047, "DD-PBE0": 0.047, "r²SCAN": 0.087, "PBEsol": 0.196, "PBEsol on the mesh": 0.192}, "spin_in_its_sphere_in_HSE06": {"s": 0.002, "p": 0.034}, "isotropic_a_MHz": {"HSE06": 3.33, "DD-PBE0": 3.19, "r²SCAN": 6.26, "PBEsol": 6.24, "PBEsol on the mesh": 6.17}, "core's_part_of_a_in_HSE06_MHz": -2.56, "axial_b_MHz": {"HSE06": 2.58, "DD-PBE0": 2.59, "r²SCAN": 4.46, "PBEsol": 9.0, "PBEsol on the mesh": 8.78}, "principal_values_in_HSE06_MHz": [8.5, 0.77, 0.72], "axis_of_b_in_HSE06": "-0.61 0.79 0.00", "quadrupole_coupling_eQVzz/h_MHz": {"HSE06": -3.37, "DD-PBE0": -3.37, "r²SCAN": -2.9, "PBEsol": -2.01, "PBEsol on the mesh": -1.99}, "η_in_HSE06": 0.03}, {"nucleus": "¹¹⁹Sn", "count": 2, "place_Å": "0.05 2.38 -1.62", "from_the_nearest_atom_with_the_most_spin_Å": 2.11, "neighbours": "5 O at 2.05 to 2.08 Å and 1 N at 2.11 Å", "spin_on_each_atom": {"HSE06": -0.005, "DD-PBE0": -0.005, "r²SCAN": -0.006, "PBEsol": -0.004, "PBEsol on the mesh": -0.003}, "spin_in_its_sphere_in_HSE06": {"s": -0.007, "p": -0.008, "d": 0.002, "f": 0.004}, "isotropic_a_MHz": {"HSE06": 343, "DD-PBE0": 338, "r²SCAN": 354, "PBEsol": 317, "PBEsol on the mesh": 312}, "axial_b_MHz": {"HSE06": 9.88, "DD-PBE0": 9.73, "r²SCAN": 10.1, "PBEsol": 6.64, "PBEsol on the mesh": 6.72}, "principal_values_in_HSE06_MHz": [363, 333, 333], "axis_of_b_in_HSE06": "-0.53 -0.54 0.65"}, {"nucleus": "¹¹⁹Sn", "count": 1, "place_Å": "-2.38 -0.07 0.00", "from_the_nearest_atom_with_the_most_spin_Å": 2.1, "neighbours": "5 O at 2.04 to 2.09 Å and 1 N at 2.10 Å", "spin_on_each_atom": {"HSE06": -0.005, "DD-PBE0": -0.004, "r²SCAN": -0.006, "PBEsol": -0.004, "PBEsol on the mesh": -0.004}, "spin_in_its_sphere_in_HSE06": {"s": -0.007, "p": -0.008, "d": 0.002, "f": 0.003}, "isotropic_a_MHz": {"HSE06": 303, "DD-PBE0": 299, "r²SCAN": 314, "PBEsol": 272, "PBEsol on the mesh": 273}, "axial_b_MHz": {"HSE06": 9.21, "DD-PBE0": 9.09, "r²SCAN": 9.65, "PBEsol": 6.14, "PBEsol on the mesh": 6.1}, "principal_values_in_HSE06_MHz": [322, 296, 292], "axis_of_b_in_HSE06": "0.69 0.72 0.00"}, {"nucleus": "¹¹⁹Sn", "count": 2, "place_Å": "0.05 -2.36 1.57", "from_the_nearest_atom_with_the_most_spin_Å": 4.18, "neighbours": "1 N at 2.02 Å and 5 O at 2.08 to 2.10 Å", "spin_on_each_atom": {"HSE06": 0.0, "DD-PBE0": 0.0, "r²SCAN": 0.0, "PBEsol": 0.0, "PBEsol on the mesh": 0.0}, "spin_in_its_sphere_in_HSE06": {"s": -0.001, "p": -0.001, "d": 0.001}, "isotropic_a_MHz": {"HSE06": 32.2, "DD-PBE0": 30.8, "r²SCAN": 64.5, "PBEsol": 104, "PBEsol on the mesh": 98.7}, "axial_b_MHz": {"HSE06": 0.6, "DD-PBE0": 0.58, "r²SCAN": 0.99, "PBEsol": 1.46, "PBEsol on the mesh": 1.47}, "principal_values_in_HSE06_MHz": [33.4, 32.1, 31.0]}, {"nucleus": "¹¹⁹Sn", "count": 1, "place_Å": "2.37 -0.05 0.00", "from_the_nearest_atom_with_the_most_spin_Å": 3.57, "neighbours": "1 N at 2.01 Å and 5 O at 2.09 to 2.10 Å", "spin_on_each_atom": {"HSE06": -0.001, "DD-PBE0": -0.001, "r²SCAN": -0.002, "PBEsol": -0.001, "PBEsol on the mesh": -0.001}, "spin_in_its_sphere_in_HSE06": {"s": -0.001, "p": -0.001}, "isotropic_a_MHz": {"HSE06": 22.8, "DD-PBE0": 21.7, "r²SCAN": 45.5, "PBEsol": 89.8, "PBEsol on the mesh": 87.1}, "axial_b_MHz": {"HSE06": 0.64, "DD-PBE0": 0.63, "r²SCAN": 1.11, "PBEsol": 1.69, "PBEsol on the mesh": 1.67}, "principal_values_in_HSE06_MHz": [24.1, 22.7, 21.7], "axis_of_b_in_HSE06": "0.27 0.96 0.00"}, {"nucleus": "¹¹⁹Sn", "count": 1, "place_Å": "2.41 4.76 0.00", "from_the_nearest_atom_with_the_most_spin_Å": 4.7, "neighbours": "6 O at 2.04 to 2.07 Å", "spin_on_each_atom": {"HSE06": -0.001, "DD-PBE0": -0.001, "r²SCAN": -0.001, "PBEsol": -0.001, "PBEsol on the mesh": -0.001}, "isotropic_a_MHz": {"HSE06": 22.7, "DD-PBE0": 22.2, "r²SCAN": 28.2, "PBEsol": 29.5, "PBEsol on the mesh": 30.4}, "axial_b_MHz": {"HSE06": 0.6, "DD-PBE0": 0.6, "r²SCAN": 0.65, "PBEsol": 0.5, "PBEsol on the mesh": 0.48}, "principal_values_in_HSE06_MHz": [23.9, 22.1, 22.0], "axis_of_b_in_HSE06": "0.75 0.67 0.00"}, {"nucleus": "¹⁷O", "count": 2, "place_Å": "-1.44 3.82 -1.60", "from_the_nearest_atom_with_the_most_spin_Å": 2.95, "neighbours": "3 Sn at 2.06 to 2.07 Å", "spin_on_each_atom": {"HSE06": 0.012, "DD-PBE0": 0.012, "r²SCAN": 0.013, "PBEsol": 0.015, "PBEsol on the mesh": 0.015}, "spin_in_its_sphere_in_HSE06": {"p": 0.009}, "isotropic_a_MHz": {"HSE06": -2.62, "DD-PBE0": -2.61, "r²SCAN": -2.81, "PBEsol": -1.21, "PBEsol on the mesh": -1.85}, "core's_part_of_a_in_HSE06_MHz": 1.54, "axial_b_MHz": {"HSE06": -2.34, "DD-PBE0": -2.34, "r²SCAN": -2.65, "PBEsol": -2.7, "PBEsol on the mesh": -2.6}, "principal_values_in_HSE06_MHz": [-7.29, -0.41, -0.16], "axis_of_b_in_HSE06": "0.02 0.85 -0.52", "quadrupole_coupling_eQVzz/h_MHz": {"HSE06": 6.54, "DD-PBE0": 6.53, "r²SCAN": 6.26, "PBEsol": 6.37, "PBEsol on the mesh": 6.33}, "η_in_HSE06": 0.06}], "agreement_between_methods": {"about": "Each is against HSE06. The overlap is 1 − Σ|s − s′|/Σ(|s| + |s′|) over all atoms, and is 1 where their spins are the same. The counts and the mean are over the shells above that have a principal value of 5 MHz or more in HSE06, and the mean is of the changes' sizes, in the principal value whose axis lies nearest to that of HSE06's largest. DD-PBE0 has nearly HSE06's share of exact exchange in this host, so their agreement is little test.", "DD-PBE0": {"overlap_of_the_atoms'_spins": 1.0, "shells_with_the_same_sign_of_a": "8 of 8", "same_strongest_shell": true, "mean_change_in_the_largest_principal_value_percent": 2}, "r²SCAN": {"overlap_of_the_atoms'_spins": 0.95, "shells_with_the_same_sign_of_a": "8 of 8", "same_strongest_shell": true, "mean_change_in_the_largest_principal_value_percent": 42}, "PBEsol": {"overlap_of_the_atoms'_spins": 0.82, "shells_with_the_same_sign_of_a": "8 of 8", "same_strongest_shell": true, "mean_change_in_the_largest_principal_value_percent": 97}}, "host_crystal": {"space_group": "P4_2/mnm", "primitive_cell_Å": ["0.0000 0.0000 3.2007", "4.7596 0.0000 0.0000", "0.0000 4.7596 0.0000"], "supercell_matrix": [[-2, 2, -1], [2, -1, -2], [-2, -2, 1]], "nearest_image_Å": 12.4}, "run_times": ["a rough start in PBEsol or PBEsol+U, an HSE06 relaxation, and the couplings in HSE06 and then in the three other methods, and in PBEsol on a mesh, in VASP (120 atoms): 9,214 s on 16 vCPUs (AMD EPYC)."]}